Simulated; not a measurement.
{"formula": "Mg2P2O7", "space_group": "P2_1/c", "property": "electronic permittivity and Born charges", "method": {"name": "HSE06 perturbation theory, with the ions held, on the structure from r²SCAN", "program": "dft", "known_error": "In our tests of HSE06 on 19 crystals without moments, the electronic permittivity was typically 2% from the measured one, and at worst 35% too low."}, "notes": ["The indices and the reflectance, at normal incidence, hold well below the gap and above the vibrations, and the polarisability is by Clausius and Mossotti's relation. A single permittivity is a mean over directions, and the single index and the reflectance follow from the mean electronic permittivity. The principal indices are listed lowest first, and the birefringence is their spread.", "Tensors have x along a and y in the plane of a and b, and a Born tensor is that of the atom at its site's listed position, with a row for each direction of the field. An element's sites are numbered in the structure's order.", "The structure's stability wasn't tested in HSE06.", "The remaining notes are on the crystal's structure and ground state.", "The gap in r²SCAN is typically 20 to 30% too narrow, by our tests."], "structure": {"cell": {"a": 6.954, "b": 8.29, "c": 9.07, "beta": 113.76}, "sites": [["Mg", "4e", 0.1967, 0.06, 0.3235], ["Mg", "4e", 0.2677, 0.0703, 0.8904], ["P", "4e", 0.0304, 0.7258, 0.9665], ["P", "4e", 0.4422, 0.732, 0.2589], ["O", "4e", 0.019, 0.0902, 0.6563], ["O", "4e", 0.0526, 0.6114, 0.3959], ["O", "4e", 0.124, 0.236, 0.4529], ["O", "4e", 0.2501, 0.6702, 0.0992], ["O", "4e", 0.3782, 0.2412, 0.2965], ["O", "4e", 0.3848, 0.6103, 0.811], ["O", "4e", 0.4774, 0.5974, 0.3816]], "relaxed_in": "r²SCAN", "starting_structure": "a calculated one from the Materials Project"}, "values": {"electronic_permittivity": 2.55, "refractive_index": 1.6, "principal_refractive_indices": [1.592, 1.592, 1.608], "birefringence": 0.016, "reflectance_below_the_gap": 0.053, "electronic_polarisability_Å3_per_formula_unit": 9.73, "electronic_permittivity_tensor": [[2.56, 0, 0.03], [0, 2.53, 0], [0.03, 0, 2.56]], "born_charges_e": [{"site": "Mg1", "mean": 2.19, "tensor": [[2.25, -0.01, -0.16], [-0.04, 2.33, -0.1], [-0.18, -0.04, 2.0]]}, {"site": "Mg2", "mean": 2.27, "tensor": [[2.24, 0.02, 0], [0, 2.29, -0.02], [0, 0.05, 2.27]]}, {"site": "P1", "mean": 3.6, "tensor": [[3.65, -0.16, 0.16], [0.08, 3.41, -0.02], [0.26, -0.25, 3.74]]}, {"site": "P2", "mean": 3.58, "tensor": [[3.71, 0.08, 0.28], [-0.15, 3.37, -0.15], [0.23, 0.1, 3.67]]}, {"site": "O1", "mean": -1.65, "tensor": [[-1.31, -0.16, -0.01], [-0.15, -1.83, 0.5], [0.03, 0.52, -1.82]]}, {"site": "O2", "mean": -1.64, "tensor": [[-1.37, 0.31, 0.02], [0.34, -2.05, -0.42], [0.05, -0.49, -1.51]]}, {"site": "O3", "mean": -1.66, "tensor": [[-2.16, -0.1, 0.5], [-0.05, -1.33, -0.04], [0.42, -0.05, -1.49]]}, {"site": "O4", "mean": -1.81, "tensor": [[-1.82, 0, -1.18], [0.01, -1.06, -0.05], [-1.16, -0.07, -2.55]]}, {"site": "O5", "mean": -1.67, "tensor": [[-2.41, 0.02, 0.33], [0.03, -1.31, -0.09], [0.17, -0.06, -1.3]]}, {"site": "O6", "mean": -1.56, "tensor": [[-1.44, -0.4, 0.08], [-0.48, -2.02, 0.18], [0.15, 0.31, -1.21]]}, {"site": "O7", "mean": -1.65, "tensor": [[-1.35, -0.19, -0.02], [-0.17, -1.8, 0.54], [0.03, 0.6, -1.81]]}]}, "measured": ["Measured: refractive index 1.602.", "Measured: refractive index 1.604 (monoclinic, at 589 nm, anisotropic crystal)."], "ground_state": {"method": "r²SCAN", "program": "dft", "energy_above_hull_meV_per_atom": 0, "magnetic_order": "none"}, "run_times": {"this_property": ["HSE06 single point (44 atoms, 6 k-points): 18 s on 16 vCPUs (AMD EPYC).", "HSE06 DFPT permittivity and Born charges with their ground state (44 atoms, 6 k-points, further k-points of its own for the field's response): 2.1 min on 16 vCPUs (AMD EPYC).", "Together these used 38 vCPU-minutes."]}}